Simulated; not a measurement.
{"formula": "La2ScMgO", "space_group": "P4/mmm", "property": "vacancy", "of": {"defect": "Mg vacancy", "charge": 0}, "method": {"name": "r²SCAN supercell, relaxed in a fixed cell", "program": "dft", "known_error": "In 25 pure metals the vacancy's energy was 0.3 eV from the measured one on average and up to 1.1 eV off; no alloy or metallic compound was checked, and of magnetic compounds only two oxides, whose O vacancies were 0.3 and 0.9 eV too high."}, "notes": ["It is in a supercell of 60 atoms that repeats every 10.8 Å.", "In the compound the chemical potential of Mg is at most its element's, and wherever it is lower, the vacancy costs less by as much."], "values": {"formation_energy_with_its_atom_put_in_its_element_eV": 1.49, "the_same_with_no_atom_moved_eV": 1.79, "element_as": "hcp Mg (space group P6_3/mmc)", "change_of_net_moment_muB": 0.0}, "structure": {"cell": {"a": 5.402, "c": 4.175}, "sites": [["La", "2e", 0, 0.5, 0.5], ["Sc", "1a", 0, 0, 0], ["Mg", "1c", 0.5, 0.5, 0], ["O", "1b", 0, 0, 0.5]], "relaxed_in": "r²SCAN", "starting_structure": "a calculated one from the Alexandria database"}, "ground_state": {"method": "r²SCAN", "program": "dft", "energy_above_hull_meV_per_atom": 20, "magnetic_order": "none"}, "notes_on_the_results": {"notes": ["Relaxing moves the nearest atoms: 8 La by 0.15 Å inwards; 4 Sc by 0.18 Å outwards.", "A learned potential (PET-OMat) gave DFT its first guess, and found no other low minimum by pushing the atoms around this vacancy."]}, "run_times": {"this_property": ["The learned potential PET-OMat, relaxations of a supercell with a vacancy (59 atoms, 1 defect position): 31 s on 16 vCPUs (Intel Xeon).", "r²SCAN relaxation in a fixed cell, 2 runs (3×3×3 k-mesh): 32 s (60 atoms, 4 steps) and 59 s (59 atoms, 5 steps) on 16 vCPUs (Intel Xeon).", "r²SCAN single point, 4 runs (59 atoms): from 40 s (3×3×3 k-mesh) to 3.3 min (3×3×3 k-mesh, spin-polarised) on 16 vCPUs (Intel Xeon), summing to 8.0 min.", "r²SCAN single point, 2 runs (5 atoms): 13 s (324 k-points) and 23 s (1,152 k-points) on 4 vCPUs (Intel Xeon).", "Together these used 2.7 vCPU-hours.", "Its runs, timed or not, include those on the perfect crystal, but not any shared ones behind its element's energy."]}}